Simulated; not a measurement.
{"material": "amorphous Al₂O₃ on monolayer WS₂", "family": "amorphous insulators on monolayer channels", "design": {"channel": "WS2", "host": "Al", "guest": null, "share": 0.3, "nitrogen": 0}, "what": "one periodic stack of amorphous Al₂O₃ and monolayer WS₂, with two interfaces", "formula": "Al54W12H8O85S24", "method": "A stack is periodic, with one perfect trigonal prismatic sheet of 12 formula units between the two faces of a film of the insulator. The film was melted and quenched alone by the learned potential PET-MAD, with every mass set to 25 u, and four hydrogens on each face, which extra anions balance (two H₂O in an oxide). Restraints kept it within 21 Å, the anions apart, and each hydrogen on an anion near its face. That potential, with D3's dispersion, laid the sheet on the film and set the stack's height. Then r²SCAN+rVV10 relaxed its atoms for up to about eight steps at Γ, and r²SCAN at one other k-point lined up the sheet and the film's middle by the potentials at their atoms. The insulator's edges are medians over 6 cells of the glass alone, which PET-MAD quenched and r²SCAN relaxed. They are from PBE0 with 1/ε∞ of exact exchange, in one snapshot of PET-MAD's zero-point and 300 K vibrations. The sheet is cut from the 2H crystal, as r²SCAN+rVV10 relaxes that. Its edges are the free sheet's in HSE06, each moved as spin–orbit coupling moves r²SCAN's. The code is our DFT code, but for the crystal, the spin–orbit shifts and the glass's ε∞, which are VASP's.", "check_against_measurements": {"summary": "This method failed its check, against 20 barriers for holes by photoemission on MoS₂ and WS₂ of one or more layers. A change of insulator was 1.31 eV off (root mean square), where 0.5 was allowed and predicting no change gives 1.28. The values were 1.0 eV off, and the worst, one each of TiO₂ and ZnO, 2.5 eV. Three changes of channel on silica were 0.95 eV off, against 0.57. Six conduction edges by internal photoemission were from 0.4 eV too low to 1.4 eV too high. These figures are from before hydrogen was tethered to the anions in the melt. The channel's gap, which the barrier for electrons subtracts, is unchecked, as are the density, the permittivity and the bonds.", "properties": {}}, "caveats": ["The barriers rest on the dipoles of the film's faces, which the potential and the assumed amount of hydrogen set, and the standard errors leave that out. The potential feels no long-range field, and nothing keeps a film unpolarised. So a stack's barriers are for the film's middle, between faces whose own can differ by 2 eV. An insulator that is grown on a sheet may meet it quite differently, and its screening of the sheet's gap isn't included.", "A stack has a gap if r²SCAN gives it over 0.3 eV at its one k-point. The others are averaged in, and the mean is unsound if they are the majority.", "By our own rule, a cell is partly crystallised if its cations' strongest Bragg peak is over half a perfect crystal's. Glassy ones have 0.15 to 0.4 of it, and some lie between.", "The hybrid's gaps of these glasses can miss those of real films by about 2 eV either way. Silica's is 9.9 eV against a measured 8.9 (Afanas'ev and Stesmans, 2000).", "The quick quench leaves defects in some films, such as molecules of water, or silicon with under four anions."], "against_photoemission": "In this design's mean, the barrier for holes is 0.54 eV above one group's measured value.", "this_stack": {"electron_barrier_ev": 2.409, "hole_barrier_ev": 2.751, "r2scan_gap_at_one_k_point_ev": 2.45}, "mean_of_all_stacks": {"electron_barrier_ev": 1.828, "hole_barrier_ev": 3.332, "percent_with_a_gap": 100.0}, "partly_crystallised": false, "strongest_bragg_peak_of_the_cations": 0.159, "closest_pair_across_without_hydrogen": {"atoms": "S–O", "angstrom": 2.94}, "hydrogens_on_no_anion": 0, "quench_ps": 14.4, "structure_from_learned_potential": {"lattice_angstrom": [[10.97, 0.0, 0.0], [-5.485, 9.5, 0.0], [0.0, 0.0, 25.303]], "sites_fractional": [["W", 0.1568, 0.6654, 0.0385], ["S", 0.8239, 0.3329, 0.9771], ["S", 0.8253, 0.333, 0.1007], ["W", 0.3244, 0.9997, 0.039], ["S", 0.9907, 0.6661, 0.977], ["S", 0.9917, 0.6657, 0.1008], ["W", 0.1576, 0.1661, 0.0388], ["S", 0.8247, 0.8323, 0.9791], ["S", 0.8245, 0.8323, 0.1008], ["W", 0.3243, 0.4994, 0.0384], ["S", 0.9895, 0.1645, 0.9771], ["S", 0.9914, 0.167, 0.1007], ["W", 0.4917, 0.833, 0.0392], ["S", 0.1574, 0.4991, 0.9765], ["S", 0.1568, 0.4988, 0.0993], ["W", 0.4911, 0.3332, 0.0389], ["S", 0.1575, 0.9991, 0.9772], ["S", 0.1584, 0.0002, 0.1008], ["W", 0.657, 0.6652, 0.0396], ["S", 0.3246, 0.3331, 0.9769], ["S", 0.3242, 0.3337, 0.1004], ["W", 0.8244, 0.9999, 0.0398], ["S", 0.492, 0.6668, 0.9774], ["S", 0.49, 0.6659, 0.1008], ["W", 0.6579, 0.1669, 0.0393], ["S", 0.325, 0.8324, 0.9774], ["S", 0.3238, 0.8323, 0.1003], ["W", 0.8245, 0.4993, 0.039], ["S", 0.4915, 0.1666, 0.9772], ["S", 0.4905, 0.1663, 0.1007], ["W", 0.9921, 0.8324, 0.0393], ["S", 0.6581, 0.5003, 0.9775], ["S", 0.6577, 0.4992, 0.1009], ["W", 0.9902, 0.3321, 0.0384], ["S", 0.6581, 0.0007, 0.9781], ["S", 0.6576, 0.9996, 0.1012], ["Al", 0.9921, 0.1573, 0.5233], ["Al", 0.9157, 0.8427, 0.6937], ["O", 0.7044, 0.7929, 0.5947], ["O", 0.3461, 0.0505, 0.5299], ["O", 0.9094, 0.5194, 0.5517], ["O", 0.2009, 0.6787, 0.3779], ["O", 0.1249, 0.2891, 0.4853], ["Al", 0.264, 0.6426, 0.5705], ["O", 0.6894, 0.91, 0.3993], ["O", 0.9762, 0.9397, 0.4158], ["Al", 0.8748, 0.0323, 0.4023], ["O", 0.1341, 0.2019, 0.7344], ["O", 0.5638, 0.0789, 0.454], ["O", 0.7748, 0.566, 0.7793], ["O", 0.4877, 0.5615, 0.481], ["Al", 0.2209, 0.5785, 0.2789], ["O", 0.3641, 0.324, 0.532], ["O", 0.3069, 0.5163, 0.7099], ["O", 0.0954, 0.6453, 0.2749], ["Al", 0.6522, 0.1663, 0.789], ["Al", 0.41, 0.9377, 0.7099], ["O", 0.5069, 0.4971, 0.636], ["O", 0.9745, 0.2478, 0.579], ["Al", 0.4896, 0.3823, 0.5826], ["Al", 0.675, 0.6345, 0.6134], ["O", 0.7093, 0.4436, 0.4575], ["O", 0.3769, 0.7488, 0.8181], ["O", 0.1958, 0.7009, 0.5219], ["O", 0.5166, 0.2466, 0.604], ["O", 0.2968, 0.875, 0.439], ["O", 0.8863, 0.5735, 0.3587], ["O", 0.3103, 0.3633, 0.3937], ["Al", 0.1059, 0.1677, 0.8048], ["O", 0.9133, 0.0152, 0.3315], ["Al", 0.5947, 0.7524, 0.4497], ["Al", 0.5329, 0.814, 0.7828], ["O", 0.5275, 0.4926, 0.8564], ["O", 0.4248, 0.1316, 0.3866], ["Al", 0.1267, 0.386, 0.6157], ["Al", 0.5879, 0.2014, 0.6613], ["O", 0.5162, 0.2227, 0.8066], ["Al", 0.3041, 0.4409, 0.4953], ["O", 0.9276, 0.0555, 0.8284], ["O", 0.2313, 0.3139, 0.6414], ["O", 0.2493, 0.4815, 0.5563], ["O", 0.2644, 0.1206, 0.4527], ["O", 0.7817, 0.673, 0.6711], ["O", 0.4244, 0.7409, 0.6062], ["O", 0.0272, 0.3453, 0.6815], ["Al", 0.9298, 0.8042, 0.4633], ["Al", 0.5078, 0.2933, 0.7436], ["O", 0.9262, 0.4131, 0.4458], ["Al", 0.9268, 0.3559, 0.8211], ["O", 0.4552, 0.015, 0.644], ["O", 0.4837, 0.9469, 0.3506], ["O", 0.364, 0.2304, 0.6994], ["Al", 0.7962, 0.2004, 0.5851], ["O", 0.5737, 0.849, 0.502], ["Al", 0.3849, 0.0471, 0.4604], ["Al", 0.049, 0.3575, 0.4408], ["O", 0.2076, 0.533, 0.2139], ["Al", 0.8209, 0.4093, 0.5012], ["Al", 0.0914, 0.6923, 0.6622], ["Al", 0.3172, 0.2062, 0.3916], ["O", 0.2145, 0.5231, 0.4441], ["Al", 0.8284, 0.8543, 0.8218], ["O", 0.65, 0.5228, 0.5565], ["O", 0.6501, 0.7467, 0.7889], ["O", 0.2852, 0.2525, 0.8408], ["O", 0.6508, 0.8093, 0.2949], ["O", 0.1532, 0.8755, 0.3458], ["Al", 0.3899, 0.4137, 0.6894], ["O", 1.0, 0.2254, 0.3923], ["Al", 0.5898, 0.8419, 0.5728], ["Al", 0.3787, 0.0678, 0.5972], ["O", 0.9387, 0.4977, 0.8521], ["O", 0.7233, 0.2663, 0.3675], ["Al", 0.2998, 0.8678, 0.3693], ["Al", 0.6743, 0.0491, 0.4978], ["O", 0.5022, 0.455, 0.7494], ["Al", 0.027, 0.6944, 0.5388], ["O", 0.9212, 0.869, 0.7613], ["Al", 0.1028, 0.8814, 0.7669], ["Al", 0.3549, 0.6839, 0.6757], ["Al", 0.0102, 0.7066, 0.3223], ["O", 0.6523, 0.3696, 0.6972], ["O", 0.1568, 0.0335, 0.8044], ["O", 0.713, 0.8836, 0.8768], ["O", 0.6748, 0.0253, 0.5719], ["O", 0.2601, 0.7687, 0.6903], ["O", 0.0759, 0.3394, 0.7998], ["Al", 0.0507, 0.9298, 0.5908], ["Al", 0.1526, 0.283, 0.3531], ["O", 0.0585, 0.8119, 0.7027], ["Al", 0.5433, 0.8197, 0.348], ["Al", 0.808, 0.4283, 0.3973], ["O", 0.9372, 0.8123, 0.2991], ["Al", 0.6165, 0.5729, 0.7987], ["O", 0.4937, 0.8242, 0.7153], ["O", 0.8494, 0.0792, 0.4777], ["O", 0.1847, 0.1407, 0.3409], ["Al", 0.7712, 0.0507, 0.8495], ["O", 0.0797, 0.7766, 0.6038], ["O", 0.5551, 0.1215, 0.7265], ["Al", 0.0453, 0.9604, 0.3475], ["O", 0.6386, 0.9968, 0.7995], ["O", 0.8206, 0.3041, 0.7603], ["Al", 0.8789, 0.3558, 0.6948], ["O", 0.2256, 0.0588, 0.6183], ["O", 0.9352, 0.5372, 0.6898], ["O", 0.7792, 0.2111, 0.8521], ["O", 0.081, 0.0741, 0.5449], ["Al", 0.2501, 0.1462, 0.5189], ["O", 0.7621, 0.2457, 0.6458], ["O", 0.3798, 0.6895, 0.3099], ["Al", 0.1719, 0.6915, 0.4501], ["O", 0.8491, 0.7334, 0.8597], ["Al", 0.2965, 0.58, 0.3764], ["Al", 0.6423, 0.5474, 0.487], ["O", 0.9928, 0.9861, 0.6506], ["O", 0.0909, 0.7506, 0.8114], ["O", 0.0138, 0.7006, 0.4618], ["O", 0.3085, 0.9481, 0.7667], ["Al", 0.5767, 0.1158, 0.3838], ["O", 0.1766, 0.4429, 0.3275], ["O", 0.8407, 0.9342, 0.2157], ["O", 0.3324, 0.9752, 0.8661], ["Al", 0.1398, 0.367, 0.7334], ["Al", 0.2759, 0.8245, 0.8199], ["O", 0.7422, 0.7175, 0.4597], ["Al", 0.9133, 0.6317, 0.8322], ["O", 0.9596, 0.818, 0.5333], ["O", 0.7483, 0.2388, 0.5243], ["Al", 0.1788, 0.1451, 0.6702], ["O", 0.1591, 0.5703, 0.6279], ["Al", 0.3336, 0.1146, 0.8261], ["Al", 0.8357, 0.8913, 0.281], ["O", 0.4698, 0.6883, 0.3981], ["Al", 0.7849, 0.5417, 0.7115], ["H", 0.5876, 0.7585, 0.2663], ["H", 0.9197, 0.956, 0.1936], ["H", 0.2617, 0.4996, 0.1957], ["H", 0.0684, 0.6379, 0.2382], ["H", 0.5742, 0.5254, 0.8898], ["H", 0.3475, 0.9728, 0.9036], ["H", 0.3591, 0.3491, 0.8503], ["H", 0.7444, 0.8637, 0.9097]]}, "structure_after_r2scan": {"lattice_angstrom": [[10.97, 0.0, 0.0], [-5.485, 9.5, 0.0], [0.0, 0.0, 25.303]], "sites_fractional": [["W", 0.1516, 0.6645, 0.0397], ["S", 0.8178, 0.3323, 0.9779], ["S", 0.8203, 0.3328, 0.1023], ["W", 0.3191, 0.9991, 0.0404], ["S", 0.9855, 0.6655, 0.9778], ["S", 0.9865, 0.665, 0.1024], ["W", 0.1521, 0.1654, 0.0399], ["S", 0.8198, 0.8313, 0.98], ["S", 0.8191, 0.8311, 0.1023], ["W", 0.3185, 0.4989, 0.0396], ["S", 0.9844, 0.164, 0.9777], ["S", 0.9861, 0.1665, 0.1021], ["W", 0.4863, 0.8322, 0.0406], ["S", 0.1519, 0.4984, 0.977], ["S", 0.1507, 0.4975, 0.1008], ["W", 0.4854, 0.3321, 0.0403], ["S", 0.1523, 0.9985, 0.9781], ["S", 0.1526, 0.9995, 0.1024], ["W", 0.6515, 0.6646, 0.0407], ["S", 0.3191, 0.3321, 0.9779], ["S", 0.3182, 0.3325, 0.102], ["W", 0.8188, 0.9989, 0.0409], ["S", 0.4863, 0.6661, 0.9781], ["S", 0.4845, 0.6646, 0.1025], ["W", 0.6525, 0.1663, 0.0408], ["S", 0.3199, 0.8318, 0.9787], ["S", 0.3182, 0.8311, 0.1022], ["W", 0.8195, 0.499, 0.0402], ["S", 0.4862, 0.1661, 0.9783], ["S", 0.4852, 0.1657, 0.1026], ["W", 0.9868, 0.8317, 0.0405], ["S", 0.6525, 0.4989, 0.9785], ["S", 0.6523, 0.4982, 0.1024], ["W", 0.9851, 0.3318, 0.0393], ["S", 0.6523, 0.0005, 0.9791], ["S", 0.6524, 0.9991, 0.1029], ["Al", 0.9933, 0.1558, 0.5236], ["Al", 0.9139, 0.8433, 0.6925], ["O", 0.705, 0.7934, 0.5948], ["O", 0.3446, 0.0537, 0.5278], ["O", 0.915, 0.5179, 0.5516], ["O", 0.2087, 0.6742, 0.38], ["O", 0.1299, 0.2869, 0.4864], ["Al", 0.2652, 0.6446, 0.5712], ["O", 0.6925, 0.9102, 0.3996], ["O", 0.9795, 0.9389, 0.4162], ["Al", 0.8774, 0.0324, 0.4032], ["O", 0.133, 0.2006, 0.734], ["O", 0.5635, 0.077, 0.4534], ["O", 0.7732, 0.5656, 0.7792], ["O", 0.49, 0.5594, 0.4813], ["Al", 0.2224, 0.5787, 0.2798], ["O", 0.3656, 0.3258, 0.5332], ["O", 0.3066, 0.5157, 0.7099], ["O", 0.0997, 0.649, 0.274], ["Al", 0.6512, 0.1659, 0.7882], ["Al", 0.4102, 0.9376, 0.7093], ["O", 0.5081, 0.496, 0.6353], ["O", 0.9755, 0.2477, 0.5789], ["Al", 0.4936, 0.3819, 0.5823], ["Al", 0.6757, 0.6347, 0.6127], ["O", 0.7137, 0.4431, 0.457], ["O", 0.375, 0.7471, 0.817], ["O", 0.2005, 0.7036, 0.5214], ["O", 0.5186, 0.2452, 0.6033], ["O", 0.2941, 0.8812, 0.4374], ["O", 0.8891, 0.5704, 0.3574], ["O", 0.3134, 0.3744, 0.3856], ["Al", 0.1044, 0.1659, 0.8044], ["O", 0.919, 0.0191, 0.3321], ["Al", 0.5983, 0.7523, 0.45], ["Al", 0.5318, 0.8134, 0.7824], ["O", 0.5268, 0.4924, 0.8557], ["O", 0.4375, 0.1476, 0.386], ["Al", 0.1266, 0.3865, 0.6161], ["Al", 0.5876, 0.1989, 0.6607], ["O", 0.5155, 0.2216, 0.8053], ["Al", 0.3067, 0.4442, 0.4977], ["O", 0.9257, 0.0537, 0.8278], ["O", 0.2303, 0.3134, 0.6415], ["O", 0.2488, 0.4826, 0.5577], ["O", 0.2727, 0.1355, 0.4502], ["O", 0.7814, 0.6721, 0.6706], ["O", 0.4253, 0.7418, 0.6069], ["O", 0.0271, 0.346, 0.6817], ["Al", 0.9317, 0.8029, 0.4635], ["Al", 0.5084, 0.2951, 0.7427], ["O", 0.9317, 0.4126, 0.4458], ["Al", 0.926, 0.3557, 0.8212], ["O", 0.4525, 0.0131, 0.6431], ["O", 0.4835, 0.9452, 0.3508], ["O", 0.364, 0.2301, 0.6991], ["Al", 0.797, 0.201, 0.5845], ["O", 0.5752, 0.8483, 0.5021], ["Al", 0.3876, 0.0548, 0.458], ["Al", 0.0552, 0.3572, 0.4416], ["O", 0.2194, 0.5396, 0.2141], ["Al", 0.8253, 0.4094, 0.5007], ["Al", 0.0921, 0.6926, 0.6624], ["Al", 0.3261, 0.2186, 0.3885], ["O", 0.2214, 0.5194, 0.4458], ["Al", 0.8285, 0.854, 0.8213], ["O", 0.6538, 0.523, 0.5562], ["O", 0.6491, 0.7465, 0.7895], ["O", 0.2843, 0.2488, 0.8396], ["O", 0.654, 0.8144, 0.2948], ["O", 0.1546, 0.8715, 0.3449], ["Al", 0.3885, 0.4129, 0.6881], ["O", 0.0042, 0.224, 0.3938], ["Al", 0.5906, 0.8429, 0.5732], ["Al", 0.3782, 0.0673, 0.5955], ["O", 0.9369, 0.4972, 0.8527], ["O", 0.7313, 0.263, 0.3675], ["Al", 0.2994, 0.86, 0.3685], ["Al", 0.6749, 0.0487, 0.4973], ["O", 0.5024, 0.4562, 0.7482], ["Al", 0.0294, 0.6938, 0.5385], ["O", 0.9176, 0.8667, 0.7603], ["Al", 0.0983, 0.8795, 0.7659], ["Al", 0.3536, 0.683, 0.6761], ["Al", 0.0091, 0.7058, 0.3208], ["O", 0.6535, 0.3687, 0.6971], ["O", 0.1522, 0.0298, 0.8039], ["O", 0.7119, 0.8845, 0.8775], ["O", 0.6751, 0.0259, 0.5717], ["O", 0.2589, 0.7673, 0.6923], ["O", 0.0747, 0.3381, 0.8], ["Al", 0.0537, 0.9296, 0.5903], ["Al", 0.146, 0.2782, 0.3493], ["O", 0.0578, 0.8135, 0.7014], ["Al", 0.5448, 0.8181, 0.3488], ["Al", 0.8139, 0.4261, 0.3967], ["O", 0.9369, 0.8127, 0.2996], ["Al", 0.6143, 0.572, 0.7977], ["O", 0.4946, 0.8242, 0.715], ["O", 0.8512, 0.0782, 0.478], ["O", 0.1881, 0.1406, 0.3401], ["Al", 0.7701, 0.0501, 0.8487], ["O", 0.0843, 0.7771, 0.6033], ["O", 0.5565, 0.1189, 0.7255], ["Al", 0.0493, 0.9601, 0.3482], ["O", 0.6362, 0.996, 0.7997], ["O", 0.8201, 0.3039, 0.7605], ["Al", 0.8779, 0.3555, 0.6948], ["O", 0.2266, 0.0585, 0.6185], ["O", 0.9357, 0.5377, 0.6902], ["O", 0.7791, 0.2106, 0.8524], ["O", 0.0824, 0.0719, 0.544], ["Al", 0.2502, 0.151, 0.5165], ["O", 0.7629, 0.2461, 0.6452], ["O", 0.3831, 0.6827, 0.3109], ["Al", 0.1769, 0.6954, 0.4501], ["O", 0.853, 0.7368, 0.86], ["Al", 0.303, 0.5666, 0.3771], ["Al", 0.6449, 0.5459, 0.4866], ["O", 0.9922, 0.9863, 0.6496], ["O", 0.0886, 0.7475, 0.8093], ["O", 0.0157, 0.6993, 0.4617], ["O", 0.3089, 0.9508, 0.7665], ["Al", 0.5798, 0.1162, 0.3832], ["O", 0.167, 0.4381, 0.3258], ["O", 0.8513, 0.9436, 0.2167], ["O", 0.3293, 0.9724, 0.8648], ["Al", 0.1391, 0.3658, 0.7335], ["Al", 0.2732, 0.8222, 0.8183], ["O", 0.7444, 0.7166, 0.4595], ["Al", 0.9119, 0.6309, 0.8319], ["O", 0.9602, 0.8158, 0.5334], ["O", 0.7498, 0.2384, 0.5233], ["Al", 0.1785, 0.144, 0.6697], ["O", 0.1609, 0.5725, 0.6287], ["Al", 0.3313, 0.1094, 0.8229], ["Al", 0.8389, 0.8956, 0.2817], ["O", 0.4746, 0.6869, 0.3987], ["Al", 0.7847, 0.5419, 0.7112], ["H", 0.5891, 0.76, 0.267], ["H", 0.9352, 0.9694, 0.197], ["H", 0.2721, 0.4998, 0.1995], ["H", 0.0753, 0.6427, 0.237], ["H", 0.5687, 0.5388, 0.8883], ["H", 0.3412, 0.9706, 0.9024], ["H", 0.3573, 0.3451, 0.8492], ["H", 0.7484, 0.8661, 0.9094]]}, "definitions": "The barrier for holes is the channel's valence edge less the insulator's, and that for electrons is the insulator's conduction edge less the channel's. By our own rule, the glass's valence edge passes over one filled level for every 20 anions, which in oxides usually puts it 0.2 to 0.7 eV under the highest, and with nitrogen can put it further. Its conduction edge passes over up to as many empty levels that are spread over fewer than ten atoms.", "run_times": ["r²SCAN and HSE06 on the channel in our DFT code, 2 runs (3 to 12 atoms): 22 to 28 s each on 16 vCPUs (AMD EPYC, Intel Xeon).", "melt, quench and vibrations of the glass with PET-MAD, 6 runs (125 atoms): 1,840 to 2,189 s each on 4 vCPUs (Intel Xeon).", "r²SCAN relaxation of the glass in our DFT code, 6 runs (125 atoms): 111 to 282 s each on 16 vCPUs (AMD EPYC, Intel Xeon).", "levels of the glass in our DFT code, once with HSE06 and twice with dielectric-dependent PBE0, 6 runs (125 atoms): 141 to 354 s each on 16 vCPUs (AMD EPYC, Intel Xeon).", "melt and quench of the film with PET-MAD, 16 runs (147 atoms): 1,291 to 2,036 s each on 4 vCPUs (AMD EPYC, Intel Xeon).", "relaxation of the sheet on the film with PET-MAD and D3, 16 runs (183 atoms): 324 to 704 s each on 4 vCPUs (AMD EPYC, Intel Xeon).", "r²SCAN+rVV10 relaxation of the stack in our DFT code, 16 runs (183 atoms): 49 to 103 s each on 16 vCPUs (AMD EPYC, Intel Xeon)."]}